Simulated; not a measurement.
{"formula": "MgHg2CdTe4", "space_group": "I-42m", "property": "point defect", "of": {"defect": "Te vacancy"}, "method": {"name": "r²SCAN+rVV10 supercell at one k-point, searched from several starting structures in PBEsol, corrected for its size, and set against HSE06's band edges", "program": "VASP 6.6.1, with our DFT code for the band edges and the permittivity, and pydefect 0.10.1 for the correction", "known_error": "Seven anion vacancies' levels were 0.6 eV from measured ones on average; formation energies were 0.5 eV off for Schottky and Frenkel pairs, nearly all in halides, and a like calculation of neutral oxygen vacancies was 0.8 eV off."}, "notes": ["Charges from +2 to −2 were calculated, in a supercell of 48 atoms whose images lie 12.2 Å apart. There, at one mean-value k-point, away from Γ, VASP relaxed 15 defect structures with PBEsol, and then, with r²SCAN+rVV10, the best at each charge that the defect held. A relaxation stops, often at its first step in the second functional, once it is predicted to gain under 4 meV more in the first or 8 meV in the second, and that gain is counted. One that runs out of steps may have up to 50 meV left. The size correction (after Kumagai and Oba) uses a static permittivity of 13.0 to 15.5 by axis.", "Only the nearest neighbours are listed, so longer bonds may be left out.", "The remaining notes are on the crystal's structure and ground state.", "The ground state's two gaps alone don't show whether spin–orbit coupling has inverted the bands.", "Without spin–orbit coupling, a narrow gap in r²SCAN+rVV10 of a compound of Sb, Te, Hg or Tl can be too wide as well as too narrow.", "With spin–orbit coupling a gap in r²SCAN+rVV10 is usually too narrow, unless the bands are inverted, so it needn't be nearer the real one than the gap without."], "caution": "Some of these results are doubtful; see the notes after them.", "values": {"host_band_gap_eV": 1.11, "stable_charges": [2, 0, -2], "transition_levels": [{"charges": "+2/0", "above_valence_band_eV": 0.6, "below_conduction_band_eV": 0.51}, {"charges": "0/-2", "above_valence_band_eV": 0.85, "below_conduction_band_eV": 0.26}], "formation_energy_with_fermi_level_at_valence_band_top_eV": {"+2": 0.6, "0": 1.8, "-1": 2.95, "-2": 3.5}, "formation_energy_with_fermi_level_in_mid_gap_eV": 1.71, "growth_for_these_energies": {"favours_the_defect": "most", "chemical_potentials_from_elements_at_0_K_eV": {"Te": -0.32}, "in_equilibrium_with": ["the phases into which the crystal would decompose, in its place", "elemental Hg", "solid HgTe from the Materials Project"]}, "opposite_growth": {"chemical_potentials_from_elements_at_0_K_eV": {"Te": -0.09}, "in_equilibrium_with": ["the phases into which the crystal would decompose, in its place", "solid MgTe from the Materials Project", "solid MgTe₂ from the Materials Project"], "adds_to_formation_energy_eV": 0.23}, "capture_of_a_carrier": {"charge_before": -1, "captures": "electron", "zero_phonon_line_eV": 0.56, "relaxation_energy_eV": 0.99, "mean_phonon_energy_meV": 6, "huang_rhys_factor": 167.7, "classical_barrier_to_nonradiative_capture_eV": 0.05, "emission_peak_if_radiative_eV": null, "emission_width_at_300_K_eV": null}}, "structure": {"cell": {"a": 6.513, "c": 12.954}, "sites": [["Mg", "2a", 0, 0, 0], ["Hg", "4d", 0, 0.5, 0.25], ["Cd", "2b", 0, 0, 0.5], ["Te", "8i", 0.2475, 0.2475, 0.1231]], "relaxed_in": "r²SCAN+rVV10", "starting_structure": "a calculated one from the Alexandria database"}, "ground_state": {"method": "r²SCAN+rVV10", "program": "our DFT code", "energy_above_hull_meV_per_atom": 11, "magnetic_order": "none"}, "notes_on_the_results": {"notes": ["Aligned by the mean electrostatic potential, HSE06's valence-band top lies 0.22 eV below r²SCAN+rVV10's, and its conduction-band bottom 0.18 eV above r²SCAN+rVV10's, whose gap is 0.71 eV with the supercell's settings. These values leave out spin–orbit coupling, which narrows the ground state's gap by 0.24 eV. Unless it is said below, a deep level stays put while those edges move, so its depth changes by that edge's shift.", "The level (+2/0) takes more than one electron at once (negative U), and there the charge +1 lies 0.49 eV higher by a hydrogen-like estimate. The level (0/−2) takes more than one electron at once (negative U), and there the charge −1 lies 0.30 eV higher.", "At a charge of +2, its nearest Mg (at first 2.78 Å away) moves about 0.65 Å outwards, its nearest Cd (at first 2.82 Å away) moves about 0.65 Å outwards, and its 2 nearest Hg (at first 2.83 Å away) move about 0.7 Å outwards. At a charge of 0, one Hg atom nearby moves 1.3 Å towards the site, and then has 1 Hg at 2.80 Å and 3 Te at 3.16 to 3.23 Å, while one other Hg atom moves 0.7 Å towards the site. At a charge of −2, one Hg atom nearby moves 1.8 Å towards the site, and then has 1 Mg at 2.74 Å, 2 Te at 3.21 to 3.26 Å and 1 Hg at 3.23 Å, while one other Hg atom moves 1.8 Å towards the site.", "These energies put the crystal 11 meV per atom above its competing phases of other formulas, which is within the functional's error, so it is taken as level with them, which narrows the chemical potentials' range or fixes them.", "At a charge of −1 the defect can capture an electron from the conduction-band bottom, which frees 0.56 eV. The atoms then move, by 19.0 amu^½ Å in mass-weighted distance, and give 0.99 eV to phonons, which is more than that, so it gives off no light. Of that relaxation, 0.08 eV is the correction for the cell's size, mostly for the ions' polarisation beyond it. The motion and its forces are only those within the cell. By the forces that set off that motion, the phonons' mean energy is 6 meV, and so the Huang–Rhys factor is 168. The two states' parabolas cross 0.05 eV up, which is the classical barrier to capture without light. Any error in HSE06's gap passes into these energies. This capture is at the level (−1/−2), 0.55 eV above the valence-band top and 0.56 eV below the conduction-band bottom. That isn't among the levels above, since the state at a charge of −1 misses being stable by 0.30 eV where it comes nearest. In that state, with one unpaired electron and 54% of the atoms' spin on two Hg and one Te, one Hg atom nearby moves 1.9 Å towards the site, and then has 1 Cd at 2.86 Å, 1 Hg at 2.95 Å and 2 Te at 3.24 to 3.42 Å. Stiff modes rule the phonons' mean energy, so the Huang–Rhys factor is a lower bound. In our tests in GaN, this method's emission peaks were 0.15 to 0.9 eV too low.", "That near the conduction-band bottom, and at so high a charge, (0/−2) may not lie in the gap at all, given the error of the correction for the cell's size."]}, "run_times": {"this_property": ["Our DFT code, r²SCAN single point, 2 runs (8 atoms): 9 s (32 k-points) and 15 s (147 k-points) on 4 vCPUs (AMD EPYC).", "Our DFT code, r²SCAN single point with band energies, 3 runs (8 atoms, 75 k-points): from 11 s (bands at 3 k-points) to 27 s (bands at 61 k-points) on 4 vCPUs (AMD EPYC), summing to 50 s.", "Our DFT code, HSE06 single point (8 atoms, 75 k-points): 44 s on 16 vCPUs (AMD EPYC).", "Our DFT code, r²SCAN DFPT Γ-point phonons, permittivity and Born charges with their ground state (8 atoms, 147 k-points, further k-points of its own for the field's response): 89 s on 16 vCPUs (AMD EPYC).", "pydefect, finite-size charge corrections, 17 runs: 2 to 4 s each on 4 vCPUs, summing to 46 s.", "Its runs, timed or not, include those on the perfect crystal, and any on an element, but not those behind its hull of competing phases."]}}